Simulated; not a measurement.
{"formula": "Y4PdGa12", "space_group": "Im-3m", "property": "surface energy and work function", "of": {"face": "(1 1 1)", "terminations": ["Pd, with 3 Ga at 1.00 Å beneath it as cut", "3 Ga, with Y4Ga6 at 0.24 Å beneath it as cut"]}, "method": {"name": "r²SCAN on a slab", "program": "dft", "known_error": "In our r²SCAN tests, work functions were 0.2 eV too low on average and up to 0.7 (37 faces of 16 crystals), and five elements' mean surface energies within 21% of measurement; compounds' are untested."}, "notes": ["The surface stress is rough: in our test on one face of a metal, it went from 0.8 to 1.9 N/m with the mesh and the thickness.", "The cut breaks 18.8 Y–Ga (3.03 to 3.06 Å), 14.1 Ga–Ga (2.76 to 3.03 Å) and 2.4 Pd–Ga (2.55 Å) bonds per nm², for the two new faces together.", "The slab's two sides differ, so its energy and stress are their means, and any pair of numbers is in the order of the terminations.", "The slab is bare and stoichiometric. A learned potential (PET-OMat) chose its cut and starting positions, from which r²SCAN relaxed it, with its middle held. A reconstruction may have been missed, and no other thickness was tried."], "structure": {"cell": {"a": 8.581}, "sites": [["Y", "8c", 0.25, 0.25, 0.25], ["Pd", "2a", 0, 0, 0], ["Ga", "12d", 0.25, 0, 0.5], ["Ga", "12e", 0.2977, 0, 0]], "relaxed_in": "r²SCAN", "starting_structure": "a calculated one from the Materials Project", "slab": {"atoms": 85, "thickness_A": 12.4, "surface_cell": {"a": 12.13, "b": 12.13, "gamma": 60.0}}}, "values": {"mean_surface_energy_J_per_m2": 1.14, "work_function_eV": [4.29, 4.13], "mean_tensile_surface_stress_averaged_over_directions_N_per_m": 2.1, "outer_atoms_move_out_from_slab_middle_A": [{"Pd": -0.71}, {"Ga": 0.09}]}, "ground_state": {"method": "r²SCAN", "program": "dft", "energy_above_hull_meV_per_atom": 0, "magnetic_order": "none"}, "run_times": {"this_property": ["The learned potential PET-OMat, first guess at the structure, which DFT may not use (17 atoms): 8 s on 4 vCPUs (Intel Xeon).", "The learned potential PET-OMat, screening and relaxations of candidate slabs, 4 runs: from 81 s (at most 155 atoms, 1 face) to 3.4 min (at most 112 atoms, 7 faces) on 16 vCPUs (AMD EPYC), summing to 7.9 min.", "r²SCAN relaxation in a fixed cell, 5 runs (cell with vacuum): from 49 s (34 atoms, 25 k-points, 5 steps) to 5.7 min (102 atoms, 15 k-points, 5 steps) on 16 vCPUs, summing to 13 min.", "r²SCAN single point, 10 runs: from 39 s (17 atoms, 704 k-points) to 7.1 min (102 atoms, 28 k-points, cell with vacuum) on 16 vCPUs (AMD EPYC), summing to 19 min.", "Together these used 11 vCPU-hours.", "These runs were for 5 cuts of its faces together."]}}